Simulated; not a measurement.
{"formula": "AuBrF6", "space_group": "P2_1", "property": "orbital make-up of the electronic states", "method": {"name": "r²SCAN+rVV10, with Löwdin's projections of the states", "program": "our DFT code", "known_error": "In our tests on 61 crystals, our DFT code and VASP agreed within 0.05 eV on a centre and 1 point on a share nine times in ten, but another choice of orbitals often changes a share by 10 to 60% of itself, and typically moves a centre by 0.1 eV, or by 0.3 for an early metal's d and 0.7 for a metal's p."}, "notes": ["Our DFT code projects the states on free atoms' orbitals, made orthogonal by Löwdin's method, and our own script averages over energy, so counts and shares are approximate.", "A shell's centre is the mean energy of the middle 80% of its filled states, over all its element's atoms, and its marks are the means around their 10% and 90% points. Its count includes its share of the bonds, so a formally empty shell has one too.", "What a shell has below the lowest energy that is counted, as in the 2s bands of N, O and F, is left out, so its count can be short.", "Energies are from the valence-band top, and states are counted down to −12 eV. A shell may have gaps between its marks, so its centre is a mean and needn't be a level. Weight in a distant band can pull a mark far out, and the centre too.", "The shares of the highest filled and the lowest empty state are means over any states that are degenerate with them. Those within 0.3 eV can differ, since a flatter band nearby can outweigh that state.", "The rest of the states lies in shells that aren't named, such as most elements' outer s, or in no orbital, as between the atoms. Most metals' empty p shells aren't projected on, so their neighbours' counts and shares take in part of that weight.", "These states are calculated without spin–orbit coupling, which would split Au 5d and Br 4p.", "The remaining notes are on the crystal's structure and ground state.", "In our tests on compounds of Rh, Ir, Pd, Pt or Au with oxygen or a halogen, the gap in r²SCAN+rVV10 was typically 30 to 50% narrower than HSE06's, which may itself be too wide."], "structure": {"cell": {"a": 5.158, "b": 5.658, "c": 8.436, "beta": 99.61}, "sites": [["Au", "2a", 0.2521, 0, 0.4056], ["Br", "2a", 0.0317, 0.9854, 0.8312], ["F", "2a", 0.1743, 0.8181, 0.2033], ["F", "2a", 0.1994, 0.7143, 0.871], ["F", "2a", 0.2069, 0.7257, 0.5302], ["F", "2a", 0.3013, 0.2798, 0.2745], ["F", "2a", 0.3076, 0.1446, 0.9267], ["F", "2a", 0.3293, 0.1866, 0.596]], "relaxed_in": "r²SCAN+rVV10", "starting_structure": "a calculated one from the Materials Project"}, "values": {"filled_shells": {"Au 5d": {"electrons_per_atom": 8.6, "centre_eV": -2.81, "lower_mark_eV": -5.9, "upper_mark_eV": -0.4}, "Br 4p": {"electrons_per_atom": 3.3, "centre_eV": -4.22, "lower_mark_eV": -7.4, "upper_mark_eV": -0.3}, "F 2p": {"electrons_per_atom": 5.4, "centre_eV": -3.47, "lower_mark_eV": -6.4, "upper_mark_eV": -1.0}}, "shares_within_0.3_eV_of_the_valence_band_top_percent": {"F 2p": 49, "Au 5d": 28, "Br 4p": 21, "the rest": 2}, "shares_within_0.3_eV_of_the_conduction_band_bottom_percent": {"Au 5d": 44, "F 2p": 44, "Br 4p": 7, "the rest": 5}, "shares_of_the_highest_filled_state_percent": {"F 2p": 48, "Br 4p": 30, "Au 5d": 20, "the rest": 2}, "shares_of_the_lowest_empty_state_percent": {"Au 5d": 42, "F 2p": 42, "Br 4p": 12, "the rest": 5}}, "ground_state": {"method": "r²SCAN+rVV10", "program": "our DFT code", "energy_above_hull_meV_per_atom": 0, "magnetic_order": "none"}, "run_times": {"this_property": ["Our DFT code, r²SCAN+rVV10 single point with density of states (16 atoms, 75 k-points, 770-point k-mesh for the density of states): 55 s on 16 vCPUs (AMD EPYC)."]}}